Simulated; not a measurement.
{"formula": "Ti2FeCu", "space_group": "P4/mmm", "property": "magnetic moments under pressure", "method": {"name": "r²SCAN, from cells of slightly less and more volume with the shape and atoms relaxed, at 0 K", "program": "dft", "known_error": "In our tests of r²SCAN on three strongly magnetic metals, the net moment's fall with pressure was within 12% of the measured one in two of them, but three times too small in YFe₂, and in 29 crystals whose d ln m/d ln V was 1 or more, another meta-GGA found no magnetic order in half, and typically differed by a factor of two in the rest."}, "notes": ["The remaining notes are on the crystal's structure and ground state.", "r²SCAN puts the magnetic metals Cr, Fe and Co too low in energy beside many of their compounds, so one that has been made can seem unstable, most of all where that element is among its competing phases.", "r²SCAN can give a metal moments that are too large, or that the real one lacks, and can choose the wrong order."], "structure": {"cell": {"a": 3.046, "c": 5.992}, "sites": [["Ti", "2g", 0, 0, 0.2392], ["Fe", "1c", 0.5, 0.5, 0], ["Cu", "1d", 0.5, 0.5, 0.5]], "relaxed_in": "r²SCAN", "starting_structure": "a calculated one from the Materials Project"}, "values": {"log_moment_slope_with_log_volume": 2.16, "hydrostatic_bulk_modulus_GPa": 138}, "ground_state": {"method": "r²SCAN", "program": "dft", "energy_above_hull_meV_per_atom": 30, "magnetic_order": "ferrimagnetic"}, "notes_on_the_results": {"notes": ["With 2% less and more volume (steps of 0.02 in ln V), and the shape and atoms relaxed, in the same magnetic order, the pressure changes by +2.88 and −2.63 GPa, which is a bulk modulus of 138 GPa. Each 1% of volume changes a by 0.34% and c by 0.33%.", "The integral of the spin density's size, which is 0.97 μB per atom, changes by −4.33% when squeezed and by +4.30% when stretched, so d ln m/d ln V is 2.16. The net moment changes by +0.007 and −0.004 μB per formula unit."]}, "run_times": {"this_property": ["r²SCAN relaxation in a fixed cell, 7 runs (4 atoms, 3,872 k-points, spin-polarised): from 9 s (1 step) to 29 s (3 steps) on 16 vCPUs, summing to 2.0 min."]}}